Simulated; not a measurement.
{"film": "amorphous Ga–Zn oxide (Ga:Zn = 1:2)", "defect": "one H in an oxygen vacancy", "method": "Plane-wave PAW DFT in VASP 6.6.1, with the potentials In_d, Ga_d_GW, Zn, O and H, at 450 eV, in a periodic amorphous cell of about 72 metal atoms, made self-consistent at the one k-point (¼, ¼, ¼). Each run begins with a rough one in PBEsol, which in a charged cell gives a BRMIX warning, as it starts from neutral atoms. Every run is a single point at a structure that r²SCAN relaxed in our DFT code, in a cell that a learned potential had quenched. A defect's structure is a minimum from a search about one site. It needn't be the lowest there, nor its charge the stable one. The cell has one defect for about 100 O, and a uniform background cancels any charge. Its O are matched to the perfect film's by the least movement, which also names any vacant site, and a distance from the defect is from the nearest of that site and its H. r²SCAN and LAK are meta-GGAs, and HSE06 is a screened hybrid. A hyperfine coupling, as ESR or ENDOR sees it, is between the cell's one unpaired electron and a nucleus, with the atoms at rest, scalar relativity and no spin–orbit coupling. It has an isotropic (Fermi contact) part and a dipolar one, and its principal values include both. The core's polarisation is included for O, and left out for the metals. The nuclear g-factors are 5.586 for ¹H, −0.758 for ¹⁷O, 1.231 for ¹¹⁵In, 1.344 for ⁶⁹Ga and 0.350 for ⁶⁷Zn, from PySCF's table. An atom's spin is that within its own sphere, so the atoms' spins add up to less than one, and H's small sphere holds only about 37% of a neutral H atom's. The spread is the share of the atoms over which the spin lies, by the participation ratio of their spins' sizes. The pattern's standard deviation is that in field of all the ESR lines together, resolved splittings included, from the couplings of all the cell's In, Ga and H, taken as those isotopes, over all directions, at a g of 2 and in a much greater field. It isn't one line's width, and where one nucleus gives most of it, ESR may see separate lines. In, Ga and Zn count as bonded to O within 2.65, 2.35 and 2.5 Å, and to H within 2.45, 2.2 and 2.25, and H to O within 1.3.", "film's_making": "The film is modelled by 7 cubic, periodic and stoichiometric cells of 156 atoms, with no surface and no hydrogen of their own. A learned potential cooled each from a melt, at 30 K/ps from 1,900 to 700 K, at no pressure. Most compositions were cooled more slowly, but those like this one then tend to crystallise. 1 more of this film's cells was dropped for beginning to crystallise. r²SCAN relaxed the cells to zero pressure, though a cube keeps a shear stress of about 1 GPa, and aged them: it put a vacancy (neutral, and +2) or a proton at each O, or a hydride beside each metal atom, relaxed, undid that and relaxed again, and kept any form that was over 0.04 eV lower with no O–O or metal–metal bond. A wider search can still find lower ones. A sputtered or ALD film isn't made so, and its structure may differ.", "known_errors": "Such a form is almost never the stable one, and many sites have none. Of about 2,100, 99% lay over the mean of the two neighbouring charges in HSE06, and a neutral H atom by 1.7 to 3.2 eV. In eight small radicals in r²SCAN, each element's largest principal values were on average within 3% of those of PySCF with all electrons. In another, whose spin lies in a p orbital of O, r²SCAN's isotropic part there was 50% too large, and HSE06's 4%. At a Zn with spin in its d shell, the core's term that is left out can exceed the isotropic coupling. In six defects' cells in r²SCAN, four k-points moved the largest isotropic coupling by at most 3%, though in three the gap closed, so a larger cell, which wasn't tried, might not hold the electron so. LAK's and HSE06's values are at r²SCAN's structure, and would differ at their own. No second code has repeated a film.", "lab_check": "Against the largest principal values at ten nuclei, of interstitial Zn in ZnSe, H in CaF₂, muonium in MgO and the radicals ZnH, GaO and InO, HSE06's median miss was 5%, with eight within 30%, which passes our bars of 15% and three quarters. r²SCAN's was 5%, and LAK's 6%. But the only Ga and In among them, in GaO and InO, were 46 and 68% too small in HSE06, 30 and 44% in r²SCAN, and 10 and 12% in LAK. We found no measured coupling of a vacancy, or in a film.", "series": "Hyperfine couplings: single H atoms in oxygen vacancies in amorphous Ga–Zn oxide (Ga:Zn = 1:2)", "cell": {"name": "cell 6, site 126", "atoms_with_no_defect": "Ga24 Zn48 O84", "side_Å": 12.54, "film's_density_g/cm³": 5.14}, "charge": "0", "hydrogen_is": "H on metal", "metals_about_the_vacant_site_in_the_perfect_film": "GaZn3", "atoms_within_4_Å_of_the_defect_or_described_below,_by_their_numbers_in_this_cell,_xyz_in_Å": "the vacant site: 0.34 0.37 -0.27; H 155: 0.00 0.00 0.00; Zn 59: 0.98 -1.25 -0.33; Zn 62: -1.27 0.93 -1.04; Zn 63: -0.33 1.37 1.74; O 101: 2.74 -0.15 -0.34; O 120: -1.95 -0.78 -1.57; O 153: -0.25 2.30 -1.99; O 136: -1.92 1.74 0.60; Ga 13: 2.54 1.59 -1.14; O 116: 1.30 0.59 2.38; O 132: 1.09 -2.62 1.12; O 111: 1.41 -2.21 -1.96; O 112: 2.33 0.82 -2.85; Zn 57: 1.13 -1.36 2.78; Zn 27: 3.09 0.23 1.59; Zn 39: 0.52 1.52 -3.56; O 118: -1.63 0.85 3.19; Zn 25: -3.19 0.77 1.79; O 105: -0.07 3.40 1.88; Zn 38: 1.63 3.70 0.97; Ga 2: -3.52 -1.33 -0.73; Zn 68: -0.50 -3.66 1.03; O 109: -3.59 -0.97 1.06; Zn 30: -1.48 -1.30 -3.33; Zn 71: 2.57 -1.17 -3.15; Zn 66: 3.95 -1.69 -0.77; Zn 29: 3.00 3.90 -3.46; O 103: 3.15 3.47 -1.46", "about_this_form": ["A wider search in r²SCAN has since found a lower form at this site and charge."], "electrons": "one more than O²⁻, OH⁻, H⁻ and H₂ need", "spin's_spread": {"r²SCAN": 0.047, "LAK": 0.047, "HSE06": 0.04}, "atom_with_the_most_spin_in_its_sphere": {"r²SCAN": "Ga 13", "LAK": "Ga 13", "HSE06": "Ga 13"}, "nuclei,_which_are_any_H_and_the_atoms_with_the_most_spin_or_contact_density": [{"nucleus": "¹H of atom 155", "neighbours_(and_how_many_O_each_metal_has)": "Zn at 1.62 Å (3 O), Zn at 1.89 Å (3 O), Zn at 2.24 Å (4 O); nearest O at 2.62 and 2.66 Å", "spin_in_s,_p_and_d": {"r²SCAN": "0.006 0.000 0.000", "LAK": "0.006 0.000 0.000", "HSE06": "0.005 0.000 0.000"}, "isotropic_coupling_MHz": {"r²SCAN": 25.1, "LAK": 22.1, "HSE06": 20.1}, "principal_values_MHz": {"r²SCAN": [23.2, 23.9, 28.2], "LAK": [20.2, 20.9, 25.1], "HSE06": [18.1, 18.7, 23.6]}}, {"nucleus": "⁶⁹Ga of atom 13", "neighbours": "O at 1.89, 1.93 and 2.00 Å; nearest metal Zn at 3.09 Å", "from_the_defect_Å": 2.67, "in_the_perfect_film": "O at 1.84, 1.85, 1.87 and 1.90 Å; nearest metal Zn at 2.79 Å", "moved_from_there_Å": 0.86, "spin_in_s,_p_and_d": {"r²SCAN": "0.115 0.060 0.011", "LAK": "0.117 0.058 0.010", "HSE06": "0.124 0.061 0.014"}, "isotropic_coupling_MHz": {"r²SCAN": 2296, "LAK": 2357, "HSE06": 2432}, "principal_values_MHz": {"r²SCAN": [2255, 2257, 2376], "LAK": [2311, 2313, 2445], "HSE06": [2390, 2390, 2516]}}, {"nucleus": "¹⁷O of atom 103", "neighbours_(and_how_many_O_each_metal_has)": "Zn at 1.98 Å (4 O), Ga at 2.00 Å (3 O), Zn at 2.06 Å (4 O), Zn at 2.31 Å (4 O)", "from_the_defect_Å": 4.35, "in_the_perfect_film": "Ga at 1.84 Å (4 O), Zn at 1.90 Å (3 O), Zn at 1.98 Å (4 O)", "moved_from_there_Å": 1.27, "spin_in_s,_p_and_d": {"r²SCAN": "0.016 0.089 0.000", "LAK": "0.016 0.094 0.000", "HSE06": "0.017 0.087 0.000"}, "isotropic_coupling_MHz": {"r²SCAN": -146, "LAK": -146, "HSE06": -155}, "principal_values_MHz": {"r²SCAN": [-128, -129, -181], "LAK": [-129, -129, -180], "HSE06": [-137, -137, -192]}}, {"nucleus": "¹⁷O of atom 101", "neighbours_(and_how_many_O_each_metal_has)": "Ga at 1.93 Å (3 O), Zn at 1.99 Å (4 O), Zn at 2.00 Å (4 O), Zn at 2.08 Å (3 O)", "from_the_defect_Å": 2.46, "in_the_perfect_film": "Ga at 1.90 Å (4 O), Zn at 1.91 Å (4 O), Zn at 1.97 Å (4 O), Zn at 2.12 Å (4 O)", "moved_from_there_Å": 0.21, "spin_in_s,_p_and_d": {"r²SCAN": "0.008 0.055 0.000", "LAK": "0.008 0.059 0.000", "HSE06": "0.008 0.056 0.000"}, "isotropic_coupling_MHz": {"r²SCAN": -69.0, "LAK": -70.2, "HSE06": -73.1}, "principal_values_MHz": {"r²SCAN": [-57.6, -58.2, -91.1], "LAK": [-59.2, -59.5, -91.9], "HSE06": [-61.4, -61.7, -96.1]}}, {"nucleus": "⁶⁷Zn of atom 38", "neighbours": "O at 1.94, 1.95 and 2.01 Å; nearest metal Zn at 2.90 Å", "from_the_defect_Å": 3.78, "in_the_perfect_film": "O at 1.96, 1.98, 2.00 and 2.00 Å; nearest metal Zn at 2.98 Å", "moved_from_there_Å": 0.2, "spin_in_s,_p_and_d": {"r²SCAN": "0.027 0.027 0.007", "LAK": "0.026 0.027 0.008", "HSE06": "0.028 0.027 0.006"}, "isotropic_coupling_MHz": {"r²SCAN": 122, "LAK": 113, "HSE06": 120}, "principal_values_MHz": {"r²SCAN": [116, 118, 132], "LAK": [106, 109, 125], "HSE06": [114, 116, 131]}}, {"nucleus": "⁶⁷Zn of atom 66", "neighbours": "O at 1.96, 1.99, 1.99 and 2.00 Å; nearest metal Zn at 2.72 Å", "from_the_defect_Å": 4.19, "in_the_perfect_film": "O at 1.91, 1.92, 1.99 and 2.03 Å; nearest metal Zn at 2.67 Å", "moved_from_there_Å": 0.09, "spin_in_s,_p_and_d": {"r²SCAN": "0.005 0.004 0.002", "LAK": "0.005 0.004 0.002", "HSE06": "0.005 0.004 0.001"}, "isotropic_coupling_MHz": {"r²SCAN": 21.8, "LAK": 20.2, "HSE06": 20.4}, "principal_values_MHz": {"r²SCAN": [20.7, 21.0, 23.9], "LAK": [19.0, 19.3, 22.3], "HSE06": [19.3, 19.5, 22.3]}}, {"nucleus": "⁶⁷Zn of atom 29", "neighbours": "O at 1.94, 1.98, 2.06 and 2.17 Å; nearest metal Zn at 2.72 Å", "from_the_defect_Å": 5.45, "in_the_perfect_film": "O at 1.93, 1.98, 2.07 and 2.08 Å; nearest metal Zn at 2.81 Å", "moved_from_there_Å": 0.43, "spin_in_s,_p_and_d": {"r²SCAN": "0.005 0.004 0.001", "LAK": "0.004 0.003 0.002", "HSE06": "0.005 0.004 0.001"}, "isotropic_coupling_MHz": {"r²SCAN": 21.4, "LAK": 18.8, "HSE06": 19.7}, "principal_values_MHz": {"r²SCAN": [20.5, 20.6, 23.2], "LAK": [17.8, 18.0, 20.6], "HSE06": [18.8, 18.9, 21.3]}}], "ESR_pattern's_standard_deviation_mT": {"whole": {"r²SCAN": 91.7, "LAK": 94.2, "HSE06": 97.2}, "without_the_nucleus_that_adds_most": {"r²SCAN": 0.9, "LAK": 0.7, "HSE06": 0.7}}, "run_times": ["r²SCAN single point with spin, and hyperfine couplings, in VASP (156 atoms): 984 s on 16 vCPUs (AMD EPYC).", "LAK single point with spin, and hyperfine couplings, in VASP (156 atoms): 1,078 s on 16 vCPUs (AMD EPYC).", "HSE06 single point with spin, and hyperfine couplings, in VASP (156 atoms): 3,890 s on 32 vCPUs (AMD EPYC)."]}